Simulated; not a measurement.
{"formula": "BaCr(PO4)2", "space_group": "C2/m", "property": "magnetocrystalline anisotropy and orbital moments", "method": {"name": "r²SCAN with spin–orbit coupling, by second variation with a local stand-in for r²SCAN's exchange–correlation kernel in the spins' response", "program": "dft", "known_error": "On insulators with first-row d³ or high-spin d⁵ ions in our tests, it missed the measured anisotropy by up to 0.35 meV per magnetic atom."}, "notes": ["These values belong to the calculated collinear order, which may well not be the real one, and another order would have others.", "The finest k-mesh has 2,048 points, with 95 empty bands and a smearing of 0.1 eV.", "An element's sites are numbered as they come in the structure.", "The remaining notes are on the crystal's structure and ground state.", "r²SCAN+U can choose the wrong magnetic order, or give one to a crystal that really has none."], "caution": "Some of these results are doubtful; see the notes after them.", "values": {"anisotropy_constant_MJ_per_m3": null}, "structure": {"cell": {"a": 7.968, "b": 5.172, "c": 7.744, "beta": 95.67}, "sites": [["Ba", "2a", 0, 0, 0], ["Cr", "2c", 0, 0, 0.5], ["P", "4i", 0.373, 0, 0.7012], ["O", "4i", 0.2302, 0, 0.5504], ["O", "4i", 0.3167, 0, 0.8822], ["O", "8j", 0.0194, 0.2556, 0.3201]], "relaxed_in": "r²SCAN+U (U = 1 eV on Cr)", "starting_structure": "a calculated one, made by putting other elements into a structure from the Materials Project or the Crystallography Open Database and relaxing it with the learned potential PET-OMat"}, "ground_state": {"method": "r²SCAN+U", "program": "dft", "energy_above_hull_meV_per_atom": 7, "magnetic_order": "ferromagnetic", "kind_of_order_is_decided_in_this_method": false}, "notes_on_the_results": {"notes": ["None of the figures below is given as a value, since r²SCAN loses the gap that the crystal has in its ground state.", "Spin–orbit coupling is added to the collinear state by second variation. In r²SCAN the spin moments within atomic spheres are Cr 1.74, O1 −0.06 μB. This calculation leaves out the U, so its moments and gap differ from the ground state's. The net spin moment gives μ₀M = 0.15 T.", "The easiest direction comes out as [0.95 0 1]. Spins along [1 0 −1] cost 0.164 meV per magnetic atom more, and along b, the hardest, 0.355. The barrier between the first two is K = 0.165 MJ/m³, to within about 0.014 from the k-points and their smearing.", "Orbital moments within atomic spheres, in second variation, with the spins along [0.95 0 1] and then along [1 0 −1], and positive where parallel to the atom's spin: Cr −0.054 and −0.034; O1 0.003 and 0.001 μB.", "The remaining notes are on the crystal's structure and ground state.", "The magnetic order is undecided, since the lowest states are too close to rank with confidence.", "In our tests on oxides of tetravalent or pentavalent Cr, so narrow a gap in r²SCAN with a U was typically a quarter of HSE06's. So it may be several times too narrow, though the only one that we could set against measurement was too wide."]}, "run_times": {"this_property": ["r²SCAN single point with force-theorem magnetic anisotropy, 3 runs (12 atoms, spin-polarised): from 20 s (108 k-points) to 1.8 min (256 k-points, 2,048-point k-mesh for the non-self-consistent bands) on 16 vCPUs (AMD EPYC), summing to 2.7 min.", "pymatgen, Ewald sums of magnetic dipoles: 1 s on 4 vCPUs (AMD EPYC).", "Together these used 44 vCPU-minutes."]}}